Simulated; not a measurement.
{"formula": "KCaF3", "space_group": "Pnma", "property": "point defect", "of": {"defect": "Ca vacancy"}, "method": {"name": "r²SCAN supercell at one k-point, searched from several starting structures in PBEsol, corrected for its size, and set against HSE06's band edges", "program": "VASP 6.6.1, with our DFT code for the band edges and the permittivity, and pydefect 0.10.1 for the correction"}, "notes": ["Charges from +2 to −2 were calculated, in a supercell of 80 atoms whose images lie 12.2 Å apart. There, at one mean-value k-point, away from Γ, VASP relaxed 37 defect structures with PBEsol, and then, with r²SCAN, the best at each charge that the defect held. A relaxation stops, often at its first step in the second functional, once it is predicted to gain under 4 meV more in the first or 8 meV in the second, and that gain is counted. One that runs out of steps may have up to 50 meV left. The size correction (after Kumagai and Oba) uses a static permittivity of 7.2 to 10.0 by axis.", "Only the nearest neighbours are listed, so longer bonds may be left out.", "The remaining notes are on the crystal's structure and ground state.", "The gap of a halide in r²SCAN is typically 25 to 35% too narrow, by our tests."], "caution": "Some of these results are doubtful; see the notes after them.", "structure": {"cell": {"a": 6.227, "b": 8.697, "c": 6.113}, "sites": [["K", "4c", 0.0422, 0.25, 0.4891], ["Ca", "4a", 0, 0, 0], ["F", "4c", 0.4719, 0.25, 0.5831], ["F", "8d", 0.2096, 0.5443, 0.708]], "relaxed_in": "r²SCAN", "starting_structure": "a calculated one from the Materials Project"}, "values": {"stable_charges": null, "transition_levels": null, "formation_energy_with_fermi_level_at_valence_band_top_eV": null, "formation_energy_with_fermi_level_in_mid_gap_eV": null}, "ground_state": {"method": "r²SCAN", "program": "our DFT code", "energy_above_hull_meV_per_atom": 1, "magnetic_order": "none"}, "notes_on_the_results": {"notes": ["The band edges are HSE06's, by our DFT code, 9.0 eV apart. Aligned by the mean electrostatic potential, HSE06's valence-band top lies 1.04 eV below r²SCAN's, and its conduction-band bottom 0.26 eV above r²SCAN's, whose gap is 7.66 eV with the supercell's settings. Unless it is said below, a deep level stays put while those edges move, so its depth changes by that edge's shift.", "The defect's levels aren't settled, since at a charge of +1 a run didn't finish or didn't settle.", "The study goes on without counting those runs of the defect, so none of the numbers below is settled. As the Fermi level rises through the gap, the defect's charge goes from 0 to −1, then −2. (0/−1) isn't settled: it comes out 0.61 eV above the valence-band top and 8.35 eV below the conduction-band bottom, but would move towards the trapped hole's level by as much as that one is too deep. The crossing (0/−2) doesn't depend on that, and lies 2.09 eV above the valence-band top. (−1/−2) lies 3.56 eV above the valence-band top and 5.40 eV below the conduction-band bottom: its hole traps itself on a single F (one with 1 Ca and 4 K neighbours). That comes from the closed shell's own orbital, counted from the band edge, which avoids the self-interaction that spreads such a carrier. This level moves with that edge, so HSE06's shift is no part of its depth.", "At a charge of −2, its 6 nearest F (at first 2.24 Å away) move about 0.15 Å outwards. At a charge of 0, one F atom nearby moves 2.6 Å, and then has 1 F at 1.70 Å, while one other F atom moves 1.3 Å towards the site. At a charge of −1 the defect has the trapped hole. 74% of its orbital is on one F, with 24% on another F nearby. The first F's bond to Ca, of 2.15 Å, lengthens by 0.21 Å, and its 4 bonds to K, of 2.54 to 2.96 Å, change by between −0.24 and +0.79 Å. The F moves 0.67 Å relative to those neighbours.", "Formation energy, not settled: −0.75 eV with the Fermi level in mid-gap (4.04 eV at the valence-band top and −9.72 eV at the conduction-band bottom), under the conditions of growth that favour the defect most, with a chemical potential, counted from the element at 0 K, of −10.55 eV for Ca, in equilibrium with F₂ gas at 1000 K and 1 bar and solid CaF₂ from the Materials Project. Under the conditions that favour it least, it costs 9.53 eV more. Where the energy is below zero, the defect would form until it had moved the Fermi level. These energies put the crystal 1 meV per atom above its competing phases of other formulas, which is within the functional's error, so it is taken as level with them, which narrows the chemical potentials' range or fixes them.", "At a charge of −1 the defect can capture an electron from the conduction-band bottom, which frees 5.40 eV. Its luminescence isn't settled, since its levels aren't, so these numbers are only for information. The atoms then move, by 7.6 amu^½ Å in mass-weighted distance, and give 2.60 eV to phonons, so the emission peaks at 2.80 eV. Of that relaxation, 0.57 eV is the correction for the cell's size, mostly for the ions' polarisation beyond it. The motion and its forces are only those within the cell. By the forces that set off that motion, the phonons' mean energy is 43 meV, and so the Huang–Rhys factor is 60. That makes the band 0.79 eV wide at half its height in the cold, and 0.96 eV at 300 K. The two states' parabolas cross 0.75 eV up, which is the classical barrier to capture without light. Any error in HSE06's gap passes into these energies.", "At a charge of +2, +1 and 0 at least one starting structure didn't settle, or rearranged the whole cell, and is left out. At a charge of 0 or above, the vacancy's holes can bond the anions around it in many ways. So further starting structures brought those anions together, or moved one towards the empty site. The most promising new structures, if any, were also relaxed in r²SCAN, and count where it finds them clearly lower. A still lower one isn't ruled out. At a charge of +1, r²SCAN's own state would be stable. It is left out, since this method can't put a further hole's energy on the same footing as the trapped first one's, so the defect may well turn positive.", "These further numbers aren't settled. A state at a charge of +1 isn't counted, since this method can't put a further, loosely held hole on the same footing as the trapped first one. If it is counted, then by r²SCAN's own states, at +2, +1, 0, −1 and −2, without the trapped one, (+1/0) lies 1.44 eV above the valence-band top.", "The remaining notes are on the crystal's structure and ground state.", "Learned potentials relaxed some other structures of this formula and put them higher, and DFT didn't calculate them, so one may still be lower."], "on_the_method": {"known_error": "This sort of defect wasn't checked systematically, but donors' levels deeper than 0.1 eV were 0.4 eV from measured ones on average, and anion vacancies' 0.6 eV; formation energies were 0.5 eV off for Schottky and Frenkel pairs, nearly all in halides, and a like calculation of neutral oxygen vacancies was 0.8 eV off."}}, "run_times": {"this_property": ["Our DFT code, r²SCAN single point (20 atoms, 36 k-points): 8 s on 4 vCPUs (AMD EPYC).", "Our DFT code, HSE06 single point with band energies (20 atoms, 3×3×3 k-mesh, bands at 2 k-points): 80 s on 16 vCPUs (AMD EPYC).", "Our DFT code, r²SCAN single point with band energies (20 atoms, 64 k-points, bands at 4 k-points): 18 s on 4 vCPUs (AMD EPYC).", "Our DFT code, r²SCAN DFPT Γ-point phonons, permittivity and Born charges with their ground state (20 atoms, 36 k-points, further k-points of its own for the field's response): 34 s on 16 vCPUs (AMD EPYC).", "pydefect, finite-size charge corrections, 31 runs: 2 to 6 s each on 4 vCPUs, summing to 78 s.", "Its runs, timed or not, include those on the perfect crystal, and any on an element, but not those behind its hull of competing phases."]}}